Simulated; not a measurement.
{"series": "Reduction of M(VI) with 2 × chloride, at a net charge of −2, to M(V), with a proton for each electron", "what_changes": "the element M", "about": "These values are gathered from the members' own records, and the series may have further members that aren't given here. A pair of members is compared in the methods that have both. The methods disagree on it if two put it in opposite orders, each by more than any stated margin, and it's otherwise too close to tell if one is within that margin. Signs are counted likewise. A percentage is null where the mean size is within the margin. Agreement between methods doesn't show that they're right.", "quantities": [{"quantity": "standard potential against the hydrogen electrode, in V, with 12 outer waters", "methods_and_checks": ["Single points in def2-TZVPD and SMD water, with any CCSD(T) in a local approximation (DLPNO) and near its basis limit, on B3LYP-D4's structures and vibrations of the lowest forms that a learned potential proposed, at 25 °C. Any CCSD(T) has ωB97M-V's outer waters. All methods share their arrangements, which scatter by about 6 kJ/mol a solute, so small differences between members may be chance. Against 76 potentials that were measured, or follow from measured constants, ωB97M-V's values with 12 outer waters were 0.20 V off on average (34% of their mean size), with a mean error of +0.12. The other methods' average misses were: PBE0-D3(BJ) 0.19, r²SCAN-D4 0.31, CCSD(T) 0.08 (on 12). Between like-charged cases that differ only in the ion or the ligand, the 104 changes were off by 35% of their measured mean size, and 96% of the 83 of 0.2 V or more had the right sign. Within one oxidation state, the 46 changes were off by 14% of their measured mean size, and 100% of the 35 of 0.2 V or more had the right sign. The check of ωB97M-V, whose marks were 0.3 V, 50% and 85%, was passed."], "members": [{"member": "Mo", "note": "[MoO₃Cl₂(H₂O)]²⁻ + H⁺ + e⁻ ⇌ [MoOCl₂(OH)₃]²⁻.", "ωB97M-V": 0.22, "PBE0-D3(BJ)": 0.08, "r²SCAN-D4": -0.24}, {"member": "W", "note": "[WO₂Cl₂(OH)₂]²⁻ + H⁺ + e⁻ ⇌ [WOCl₂(OH)₃]²⁻.", "ωB97M-V": -0.37, "PBE0-D3(BJ)": -0.48, "r²SCAN-D4": -0.76}], "agreement": {"margin": 0.05, "all methods": {"on_each_member's_sign": {"agree": 1, "disagree": 1}, "on_each_pair's_order": {"agree": 1, "disagree": 0}}, "PBE0-D3(BJ) against ωB97M-V": {"on_each_member's_sign": {"agree": 2, "disagree": 0}, "on_each_pair's_order": {"agree": 1, "disagree": 0}, "mean_difference": -0.125, "mean_absolute_difference_as_percent_of_the_mean_size": 42.4, "mean_absolute_difference_in_changes_between_members_as_percent_of_their_mean_size": 5.1}, "r²SCAN-D4 against ωB97M-V": {"on_each_member's_sign": {"agree": 1, "disagree": 1}, "on_each_pair's_order": {"agree": 1, "disagree": 0}, "mean_difference": -0.425, "mean_absolute_difference_as_percent_of_the_mean_size": 144.1, "mean_absolute_difference_in_changes_between_members_as_percent_of_their_mean_size": 11.9}}}, {"quantity": "standard potential against the hydrogen electrode, in V, with no outer waters", "methods_and_checks": ["Single points in def2-TZVPD and SMD water, with any CCSD(T) in a local approximation (DLPNO) and near its basis limit, on B3LYP-D4's structures and vibrations of the lowest forms that a learned potential proposed, at 25 °C. Each species' form was chosen by ωB97M-V, allowing for outer waters, and so needn't be its lowest without them, or in another method. Against 76 potentials that were measured, or follow from measured constants, ωB97M-V's values with no outer waters were 0.47 V off on average (83% of their mean size), with a mean error of +0.43. The other methods' average misses were: PBE0-D3(BJ) 0.36, r²SCAN-D4 0.27, LC-ωPBE-D3(BJ) 0.44, CCSD(T) 0.29 (on 12). Between like-charged cases that differ only in the ion or the ligand, the 104 changes were off by 29% of their measured mean size, and 99% of the 83 of 0.2 V or more had the right sign. Within one oxidation state, the 46 changes were off by 18% of their measured mean size, and 100% of the 35 of 0.2 V or more had the right sign. The check of ωB97M-V, whose marks were 0.3 V, 50% and 85%, was missed."], "members": [{"member": "Mo", "note": "[MoO₃Cl₂(H₂O)]²⁻ + H⁺ + e⁻ ⇌ [MoOCl₂(OH)₃]²⁻.", "ωB97M-V": 0.17, "PBE0-D3(BJ)": 0.01, "r²SCAN-D4": -0.31, "LC-ωPBE-D3(BJ)": 0.26}, {"member": "W", "note": "[WO₂Cl₂(OH)₂]²⁻ + H⁺ + e⁻ ⇌ [WOCl₂(OH)₃]²⁻.", "ωB97M-V": -0.44, "PBE0-D3(BJ)": -0.55, "r²SCAN-D4": -0.82, "LC-ωPBE-D3(BJ)": -0.36}], "agreement": {"margin": 0.05, "all methods": {"on_each_member's_sign": {"agree": 1, "disagree": 1}, "on_each_pair's_order": {"agree": 1, "disagree": 0}}, "PBE0-D3(BJ) against ωB97M-V": {"on_each_member's_sign": {"agree": 1, "disagree": 0, "too_close_to_tell": 1}, "on_each_pair's_order": {"agree": 1, "disagree": 0}, "mean_difference": -0.135, "mean_absolute_difference_as_percent_of_the_mean_size": 44.3, "mean_absolute_difference_in_changes_between_members_as_percent_of_their_mean_size": 8.2}, "r²SCAN-D4 against ωB97M-V": {"on_each_member's_sign": {"agree": 1, "disagree": 1}, "on_each_pair's_order": {"agree": 1, "disagree": 0}, "mean_difference": -0.43, "mean_absolute_difference_as_percent_of_the_mean_size": 141.0, "mean_absolute_difference_in_changes_between_members_as_percent_of_their_mean_size": 16.4}, "LC-ωPBE-D3(BJ) against ωB97M-V": {"on_each_member's_sign": {"agree": 2, "disagree": 0}, "on_each_pair's_order": {"agree": 1, "disagree": 0}, "mean_difference": 0.085, "mean_absolute_difference_as_percent_of_the_mean_size": 27.9, "mean_absolute_difference_in_changes_between_members_as_percent_of_their_mean_size": 1.6}}}]}